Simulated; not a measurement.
{"formula": "C4H8B8N2", "space_group": "C2/c", "property": "effective masses", "method": {"name": "r²SCAN+rVV10 without spin–orbit coupling or phonons, as the bare bands' conductivity masses, averaged over each edge's carriers at 300 K", "program": "The DFT code and BoltzTraP2 26.3.1", "known_error": "We have no test on crystals of molecules or on bands as narrow as its electrons', whose masses depend strongly on the functional, and whose real carriers often hop as small polarons."}, "notes": ["A carrier's mass is the harmonic mean over directions.", "The distance to the next band is the least at one k-point, among the states within 0.1 eV of the edge.", "Coordinates of k are in the reciprocal axes of the conventional cell.", "The remaining notes are on the crystal's structure and ground state.", "In a crystal of molecules, the gap in r²SCAN+rVV10 was typically 35 to 45% narrower than by G₀W₀ in our tests."], "structure": {"cell": {"a": 16.077, "b": 6.252, "c": 11.317, "beta": 129.49}, "sites": [["C", "8f", 0.0898, 0.2259, 0.2206], ["C", "8f", 0.1661, 0.2349, 0.1962], ["H", "8f", 0.0119, 0.1267, 0.6249], ["H", "8f", 0.0673, 0.3694, 0.5217], ["H", "8f", 0.1216, 0.4223, 0.8314], ["H", "8f", 0.1985, 0.0749, 0.4761], ["B", "8f", 0.0096, 0.0311, 0.1799], ["B", "8f", 0.0335, 0.3052, 0.4005], ["B", "8f", 0.0701, 0.4199, 0.2939], ["B", "8f", 0.113, 0.1437, 0.374], ["N", "8f", 0.2279, 0.2516, 0.1763]], "relaxed_in": "r²SCAN+rVV10", "starting_structure": "a measured one from the Crystallography Open Database"}, "values": {"electron_mass_mₑ": 6.0, "electron_masses_by_direction_mₑ": {"along b": 3.1, "along c": 7.2, "normal to the bc plane": 23}, "electron_density_of_states_mass_mₑ": 9.1, "effective_density_of_conduction_states_at_300_K_per_cm3": 6.9e+20, "conduction_bottom_at": "zone-boundary point k = (0.5, 0.5, −0.5)", "distance_to_the_next_conduction_band_eV": 0.0, "hole_mass_mₑ": 2.2, "hole_masses_by_direction_mₑ": {"at 6° from a": 1.1, "along b": 2.7, "at 6° from the normal to the ab plane": 12}, "hole_density_of_states_mass_mₑ": 2.8, "effective_density_of_valence_states_at_300_K_per_cm3": 1.2e+20, "valence_top_at": "Γ", "distance_to_the_next_valence_band_eV": 0.0}, "ground_state": {"method": "r²SCAN+rVV10", "program": "dft", "energy_above_hull_meV_per_atom": 450, "magnetic_order": "none"}, "notes_on_the_results": {"notes": ["The remaining notes are on the crystal's structure and ground state.", "Its volume ends 7% smaller than in the measured structure from which it began. The calculation leaves out thermal and zero-point expansion."]}, "run_times": {"this_property": ["r²SCAN+rVV10 single point with band energies, 6 runs (44 atoms, 24 k-points): from 4 s (bands at 1 k-point) to 38 s (bands at 320 k-points) on 16 vCPUs, summing to 2.3 min.", "BoltzTraP2, band interpolation and Boltzmann transport (44 atoms, 11 bands, 551 irreducible k-points): 7 s on 4 vCPUs (AMD EPYC).", "Together these used 37 vCPU-minutes."]}}